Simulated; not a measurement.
{"formula": "ScNbO4", "space_group": "P2/c", "property": "point defect", "of": {"defect": "interstitial Nb"}, "method": {"name": "DD-RSH-CAM supercell at one k-point, with the atoms relaxed from where r²SCAN left them after a search in PBEsol, and corrected for its size, with r²SCAN's changes of energy in a larger supercell of 240 atoms", "program": "VASP 6.6.1, with our DFT code for the band gap and the permittivities, and pydefect 0.10.1 for the correction", "known_error": "This sort of defect wasn't checked systematically, but donors' levels deeper than 0.1 eV were 0.4 eV from measured ones on average, and anion vacancies' 0.2 eV; those tests had no larger supercell and no relaxation in the hybrid."}, "notes": ["Charges from +5 to −1 were calculated, in a supercell of 96 atoms whose images lie 11.2 Å apart. There, at one mean-value k-point, away from Γ, VASP relaxed 43 defect structures with PBEsol, and then, with r²SCAN, the best at each charge that the defect held. A relaxation stops, often at its first step in the second functional, once it is predicted to gain under 4 meV more in the first or 8 meV in the second, and that gain is counted. One that runs out of steps may have up to 50 meV left. The size correction (after Kumagai and Oba) uses a static permittivity of 19 to 32 by axis.", "The remaining notes are on the crystal's structure and ground state.", "In a wide-gap oxide of Ti, V, Nb, Ta, Mo or W, the gap in r²SCAN is typically 0 to 15% below the measured edge of absorption, by our tests."], "caution": "Some of these results are doubtful; see the notes after them.", "structure": {"cell": {"a": 4.821, "b": 5.689, "c": 5.093, "beta": 91.08}, "sites": [["Sc", "2e", 0, 0.1824, 0.25], ["Nb", "2f", 0.5, 0.6838, 0.25], ["O", "4g", 0.236, 0.1144, 0.5928], ["O", "4g", 0.2815, 0.3937, 0.0621]], "relaxed_in": "r²SCAN", "starting_structure": "a calculated one from the Materials Project"}, "values": {"host_band_gap_eV": 6.3, "stable_charges": [5, 3, 2, 1, 0, -1], "further_charges_may_be_stable": true, "transition_levels": [{"charges": "+5/+3", "above_valence_band_eV": 3.4, "below_conduction_band_eV": 2.9}, {"charges": "+3/+2", "above_valence_band_eV": 3.96, "below_conduction_band_eV": 2.35}, {"charges": "+2/+1", "above_valence_band_eV": 4.14, "below_conduction_band_eV": 2.17}, {"charges": "+1/0", "above_valence_band_eV": 4.66, "below_conduction_band_eV": 1.65}, {"charges": "0/-1", "above_valence_band_eV": 4.91, "below_conduction_band_eV": 1.4}]}, "ground_state": {"method": "r²SCAN", "program": "our DFT code", "energy_above_hull_meV_per_atom": 0, "magnetic_order": "none"}, "notes_on_the_results": {"notes": ["VASP then relaxed the perfect cell and seven of the defect's structures in DD-RSH-CAM, on the same lattice. The perfect cell's atoms moved by up to 0.03 Å, which gained 0.32 eV, and the defect's structures were given the same moves beforehand. The valence-band top is the perfect cell's highest level, moved by r²SCAN's step from its k-point to the true top. The gap of 6.30 eV is DD-RSH-CAM's by our DFT code on r²SCAN's structure, plus the 0.14 eV by which relaxing widened it at the cell's k-point. DD-RSH-CAM's share of exact exchange falls from 100% at short range to 20% at long range, which is the inverse of the crystal's electronic permittivity, and is half way between at 0.3 Å. Where a band edge is made of d levels whose shell isn't full, DD-RSH-CAM's gap can be far too wide: by 1 to 3 eV in the monoxides from MnO to NiO (Liu et al., 2020, J. Phys.: Condens. Matter 32, 015502). In our tests it is 0.7 eV too wide in TiO₂, whose shell is empty, and in LiCoO₂, whose cobalt has no moment, it is 6.5 eV where HSE06 gives 4.2.", "With r²SCAN, VASP also relaxed the states that are stable or nearly so in a larger supercell, of 240 atoms whose images lie 15.4 Å apart, and corrected them likewise. That changed their energies by +0.23 eV at +5, +0.11 eV at +4, +0.05 eV at +3, +0.01 eV at +2, −0.03 eV at +1, −0.06 eV at 0 and −0.08 eV at −1. DD-RSH-CAM wasn't run in that cell, and its energies at those charges are given the same changes.", "As the Fermi level rises through the gap, the defect's charge goes from +5 to +3, then +2, then +1, then 0, then −1. (+5/+3) lies 3.40 eV above the valence-band top and 2.90 eV below the conduction-band bottom. It takes more than one electron at once, but there the charge +4 lies 0.02 eV higher, so near that a negative U isn't shown. (+3/+2) lies 3.96 eV above the valence-band top and 2.35 eV below the conduction-band bottom. (+2/+1) lies 4.14 eV above the valence-band top and 2.17 eV below the conduction-band bottom. (+1/0) lies 4.66 eV above the valence-band top and 1.65 eV below the conduction-band bottom. (0/−1) lies 4.91 eV above the valence-band top and 1.40 eV below the conduction-band bottom.", "Counting from the valence-band top, the study from r²SCAN's energies, in HSE06's gap of 5.1 eV, has (+5/+3) at 2.94 eV; (+3/+2) at 3.30 eV; (+2/+1) at 3.45 eV; (+1/0) at 3.93 eV; (0/−1) at 4.13 eV. That puts (+5/+3) 2.19 eV, (+3/+2) 1.83 eV, (+2/+1) 1.68 eV, (+1/0) 1.20 eV and (0/−1) 1.00 eV below HSE06's conduction-band bottom.", "At a charge of +3, it has 6 O at 1.99 to 2.11 Å. At a charge of +2, with one unpaired electron and 81% of the atoms' spin on two Nb, it has 6 O at 1.98 to 2.12 Å. At a charge of +1, it has 6 O at 2.01 to 2.21 Å. At a charge of +5, it has 6 O at 1.90 to 2.15 Å, and one Sc atom has moved 2.4 Å away from it. At a charge of 0, with one unpaired electron and 73% of the atoms' spin on two Nb, it has 6 O at 2.09 to 2.11 Å.", "The defect's own relaxation in DD-RSH-CAM gained 0.11 eV at +5, 0.10 eV at +4, 0.09 eV at +3, 0.09 eV at +2, 0.08 eV at +1, 0.11 eV at 0 and 0.09 eV at −1.", "The following capture's numbers are only for information, and aren't settled, since one of its two states isn't counted as stable. At a charge of +3 the defect can capture a hole from the valence-band top, which frees 3.38 eV. The atoms then move, by 1.9 amu^½ Å in mass-weighted distance, and give 1.00 eV to phonons, so the emission peaks at 2.38 eV. Of that relaxation, 0.33 eV is the correction for the cell's size, mostly for the ions' polarisation beyond it. The motion and its forces are only those within the cell. By the forces that set off that motion, the phonons' mean energy is 76 meV, and so the Huang–Rhys factor is 13. That makes the band 0.65 eV wide at half its height in the cold, and 0.69 eV at 300 K. The two states' parabolas cross 1.4 eV up, which is the classical barrier to capture without light. Any error in DD-RSH-CAM's gap passes into these energies. This capture is at the level (+4/+3), 3.38 eV above the valence-band top and 2.92 eV below the conduction-band bottom. That isn't among the levels above, since the state at a charge of +4 misses being stable by 0.02 eV where it comes nearest. In that state, with one unpaired electron and 81% of the atoms' spin on two Nb, it has 6 O at 1.95 to 2.06 Å.", "Where Nb has a partly filled d or f shell, its levels are less sure, since its starting structures and spins come from semilocal functionals, and a hybrid too can misplace such a shell. At a charge of +5 the correction for the cell's size is 2.2 eV. It takes the charge as a point, and hasn't been tested here at so high a charge, so what rests on that state is less sure than usual.", "Each charge's spin was chosen at a k-point that splits degenerate levels, and in PBEsol unless another came close there, so a higher one may be the true one. Only its likeliest places were calculated, so a lower one may have been missed. At a charge of +5 it has pushed one Sc so far that it may have taken that atom's site, and left that atom as the interstitial. The two may then cost less apart. Only the nearest neighbours are listed, so longer bonds may be left out.", "The charge +2 is stable by only 0.09 eV, which is within this method's error, so it may not be stable at all."]}, "run_times": {"this_property": ["Our DFT code, r²SCAN DFPT permittivity and Born charges with their ground state (12 atoms, 72 k-points, further k-points of its own for the field's response): 8 s on 16 vCPUs (AMD EPYC).", "Our DFT code, RPA@r²SCAN dielectric matrix at one q-point with its ground state (12 atoms, 4 k-points, 1,253 empty bands, 150 eV screening cutoff): 18 s on 16 vCPUs (AMD EPYC).", "Our DFT code, DD-RSH-CAM single point (12 atoms, 40 k-points): 40 s on 16 vCPUs (AMD EPYC).", "Our DFT code, DD-RSH-CAM's screened stand-in single point with band energies (12 atoms, 40 k-points, bands at 12 k-points): 88 s on 16 vCPUs (AMD EPYC).", "Our DFT code, r²SCAN single point (12 atoms, 72 k-points): 7 s on 4 vCPUs (AMD EPYC).", "Our DFT code, HSE06 single point with band energies (12 atoms, 40 k-points, bands at 12 k-points): 70 s on 16 vCPUs (AMD EPYC).", "Our DFT code, r²SCAN single point with band energies (12 atoms, 144 k-points, bands at 4 k-points): 11 s on 4 vCPUs (AMD EPYC).", "Our DFT code, r²SCAN DFPT Γ-point phonons, permittivity and Born charges with their ground state (12 atoms, 72 k-points, further k-points of its own for the field's response): 17 s on 16 vCPUs (AMD EPYC).", "pydefect, finite-size charge corrections, 61 runs: 2 to 4 s each on 4 vCPUs, summing to 2.4 min.", "Its runs, timed or not, include those on the perfect crystal, and the semilocal search for the defect's structures."]}}